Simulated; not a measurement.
{"formula": "BaGd2Te4", "space_group": "Pnma", "property": "lattice thermal conductivity", "of": {"temperature_K": 600}, "method": {"name": "the phonons' Boltzmann equation with three-phonon, four-phonon and isotope scattering but none by spins, and wave-like tunnelling between branches, on forces from r²SCAN+rVV10", "program": "The DFT code, phono3py 4.13 and FourPhonon 1.3, with our own scripts for the force constants", "known_error": "In our test of r²SCAN near 300 K on 44 crystals that are bonded in three dimensions, it lay typically 13% above single crystals' measured values and 50% above polycrystals', and one in ten was off by a factor of 2. None of those was a metal or a magnet, or held hydrogen."}, "notes": ["The conductivity is a mean over directions, for the perfect lattice as it is at 0 K, whether or not that survives to this temperature.", "The force constants were fitted to the forces in 50 randomly displaced supercells, with Born charges found by perturbation theory with PBEsol, on the crystal as relaxed in that.", "The forces are those of the antiferromagnetic state that was calculated, at 0 K. Heat that the spins carry is left out, and so is their scattering of phonons. That scattering would lower the lattice's part, above all where the spins are disordered. In our test at 300 K, MnF₂, MnO and MnTe, and NiO and Fe₂O₃ with a U, came out at 0.7 to 1.4 times their measured conductivities, but Cr₂O₃ at 3.4 times.", "The strongest bonds set the cubic forces' share, which says little of a loosely held atom.", "The carriers' medians are weighted by the heat that each mode carries, and that of the free path needn't be the product of the other two. These medians follow whichever modes still carry the heat, so more scattering can raise them.", "The carriers' speed along a direction is only its part that way, and the figures that name no direction are of the mean.", "Branches are counted from the lowest at each wavevector.", "The phonons' mesh has 195 wavevectors, and a listed mode's share of the heat is that of all its equivalent wavevectors together. The modes nearest Γ also stand for the longer waves that the mesh misses, so their shares, and those of the lowest frequencies, depend on the mesh.", "Tunnelling between branches is in the conductivity, and is left out of the shares of the heat and of the medians.", "An element's sites are numbered in the order in which the structure lists them.", "The heat capacity and the diffusivity too are the vibrations' alone.", "Wavevectors q are in the reciprocal axes of the conventional cell.", "The values leave out spin–orbit coupling.", "The remaining notes are on the crystal's structure and ground state.", "Without spin–orbit coupling, a narrow gap in r²SCAN+rVV10 of a compound of Sb, Te, Hg or Tl can be too wide as well as too narrow.", "With spin–orbit coupling a gap in r²SCAN+rVV10 is usually too narrow, so it needn't be nearer the real one than the gap without.", "r²SCAN+rVV10 can choose the wrong magnetic order, or give one to a crystal that really has none."], "caution": "The crystal's structure or ground state is in some doubt; see the notes after the results.", "structure": {"cell": {"a": 13.74, "b": 4.492, "c": 16.298}, "sites": [["Ba", "4c", 0.2396, 0.25, 0.1683], ["Gd", "4c", 0.0616, 0.25, 0.3908], ["Gd", "4c", 0.081, 0.25, 0.9031], ["Te", "4c", 0.0901, 0.25, 0.5777], ["Te", "4c", 0.2944, 0.25, 0.8355], ["Te", "4c", 0.3708, 0.25, 0.5288], ["Te", "4c", 0.4742, 0.25, 0.2838]], "relaxed_in": "r²SCAN+rVV10", "starting_structure": "a measured one from the Crystallography Open Database"}, "values": {"conductivity_W_per_m_K": 0.8, "conductivity_by_axis_W_per_m_K": {"a": 0.54, "b": 1.2, "c": 0.68}, "isotopically_pure_conductivity_W_per_m_K": 0.8, "conductivity_in_100_nm_grains_W_per_m_K": 0.69, "conductivity_by_axis_within_one_100_nm_grain_W_per_m_K": {"a": 0.47, "b": 1.0, "c": 0.57}, "frequency_below_which_heat_is_carried_in_100_nm_grains_cm-1": {"50%": 34, "90%": 86}, "percent_of_heat_by_the_lowest_three_branches_in_100_nm_grains": 40, "lattice_thermal_diffusivity_mm2_per_s": 0.7, "isochoric_heat_capacity_MJ_per_m3_K": 1.15, "heat_carriers": {"median_free_path_nm": 12, "median_speed_km_per_s": 1.5, "median_lifetime_ps": 7.1, "percent_of_heat_capacity_that_carries_half_the_heat": 1.2}, "heat_carriers_along_the_best_direction": {"median_speed_km_per_s": 1.1, "median_lifetime_ps": 5.6, "percent_of_heat_capacity_that_carries_half_the_heat": 1.5}, "heat_carriers_along_the_worst_direction": {"median_speed_km_per_s": 0.98, "median_lifetime_ps": 8.3, "percent_of_heat_capacity_that_carries_half_the_heat": 0.5}, "frequency_below_which_heat_is_carried_cm-1": {"50%": 31, "90%": 80}, "percent_of_heat_by_frequency_cm-1": {"0 to 20": 27, "20 to 40": 39, "40 to 60": 19, "60 to 80": 6, "80 to 100": 5, "100 to 120": 2, "over 120": 3}, "percent_of_heat_by_branch": {"1": 16, "2": 17, "3": 13, "4": 8, "5": 8, "6": 5, "7 to 84": 34}, "modes_that_carry_the_most_heat": [{"branch": 3, "at": "q = (0, 1/13, 0)", "equivalent_wavevectors": 2, "frequency_cm-1": 19, "speed_km_per_s": 3.3, "lifetime_ps": 35, "percent_of_heat": 4.7}, {"branch": 4, "at": "q = (0, 0, 1/3)", "equivalent_wavevectors": 2, "frequency_cm-1": 23, "speed_km_per_s": 3.2, "lifetime_ps": 18, "percent_of_heat": 3.0}, {"branch": 2, "at": "q = (0, 1/13, 1/3)", "equivalent_wavevectors": 4, "frequency_cm-1": 16, "speed_km_per_s": 1.7, "lifetime_ps": 40, "percent_of_heat": 2.7}, {"branch": 5, "at": "q = (1/5, 0, 1/3)", "equivalent_wavevectors": 4, "frequency_cm-1": 27, "speed_km_per_s": 3.0, "lifetime_ps": 12, "percent_of_heat": 2.6}, {"branch": 3, "at": "q = (1/5, 1/13, 0)", "equivalent_wavevectors": 4, "frequency_cm-1": 25, "speed_km_per_s": 3.1, "lifetime_ps": 12, "percent_of_heat": 2.5}, {"branch": 5, "at": "q = (0, 1/13, 1/3)", "equivalent_wavevectors": 4, "frequency_cm-1": 31, "speed_km_per_s": 3.1, "lifetime_ps": 9.8, "percent_of_heat": 2.3}, {"branch": 1, "at": "q = (1/5, 1/13, 1/3)", "equivalent_wavevectors": 8, "frequency_cm-1": 17, "speed_km_per_s": 1.7, "lifetime_ps": 20, "percent_of_heat": 2.3}, {"branch": 6, "at": "q = (1/5, 1/13, 1/3)", "equivalent_wavevectors": 8, "frequency_cm-1": 33, "speed_km_per_s": 2.6, "lifetime_ps": 7.6, "percent_of_heat": 2.0}], "heat_capacity_weighted_anharmonic_linewidth_percent_of_frequency": 3.2, "cubic_forces_at_classical_thermal_displacements_percent_of_harmonic": 28, "four_phonon_percent_of_heat_carrying_phonons_scattering": 13, "tunnelling_percent_of_conductivity": 23}, "ground_state": {"method": "r²SCAN+rVV10", "program": "dft", "energy_above_hull_meV_per_atom": 0, "magnetic_order": "antiferromagnetic", "kind_of_order_is_decided_in_this_method": false}, "notes_on_the_results": {"notes": ["The conductivity would be 13% higher without four-phonon scattering, and 1% lower in the relaxation-time approximation.", "Our own correction for the longest sound waves, which phono3py's mesh samples poorly, gives 11% of the conductivity.", "The grains' walls are taken to scatter every phonon. The conductivity in grains includes 0.19 W/(m K) of tunnelling, which was calculated again with the walls' scattering added to the modes' widths. The values by axis within one grain include tunnelling.", "Tunnelling isn't calculated again for the mean values without four-phonon scattering and with one isotope of each element, but is held at 0.19 W/(m K).", "By the fitted force constants, the lowest optical mode at Γ is 26 cm⁻¹, moving the atoms mostly along a, with 52% of its kinetic energy on Te (17% on Te4 and 14% on Te2), 36% on Gd (24% on Gd1 and 13% on Gd2) and 11% on Ba; and the lowest mode of the waves that double the cell, at q = (0, 0, 1/2), is 15 cm⁻¹, moving the atoms mostly along a, with 53% of its kinetic energy on Te (14% on Te1 and 14% on Te4), 34% on Gd (18% on Gd1 and 15% on Gd2) and 13% on Ba. Under 40 cm⁻¹ the fit can be off by tens of cm⁻¹, and can hide a weak instability. A mode can be low because its atoms are heavy, so these shares needn't show which atom is held most loosely.", "A separate calculation of its harmonic spectrum, by frozen waves, found no imaginary mode at its own wavevectors.", "The remaining notes are on the crystal's structure and ground state.", "The magnetic order is undecided, since the lowest states are too close to rank with confidence.", "The gap depends on the order: in r²SCAN+rVV10 and on the same k-points, another state, with a net moment of 3.5 μB per formula unit, has a gap that is 0.06 eV narrower.", "The ground state's band edges weren't searched for again with spin–orbit coupling, so its gap with that may be too wide."]}, "run_times": {"this_property": ["Drawing of randomly displaced supercells: 2 s on 4 vCPUs (Intel Xeon).", "r²SCAN+rVV10 single point, 52 runs (spin-polarised): from 65 s (112 atoms, 2 k-points) to 5.4 min (140 atoms, 2 k-points) on 16 vCPUs, summing to 2.3 h.", "r²SCAN+rVV10 single point, 2 runs (140 atoms, 2×2×2 k-mesh, spin-polarised): 7.0 to 14 min each on 32 vCPUs (Intel Xeon).", "PBEsol single point (28 atoms, 12 k-points, spin-polarised): 77 s on 4 vCPUs (Intel Xeon).", "PBEsol single point, 2 runs (28 atoms, spin-polarised): 44 s (48 k-points) and 57 s (60 k-points) on 16 vCPUs.", "PBEsol relaxation (28 atoms, 24 k-points, spin-polarised, 7 steps): 2.9 min on 16 vCPUs (Intel Xeon).", "PBEsol single point with band energies, 2 runs (28 atoms, 60 k-points, spin-polarised): 2.4 min (bands at 17 k-points) and 4.0 min (bands at 52 k-points) on 16 vCPUs (Intel Xeon).", "PBEsol DFPT permittivity and Born charges with their ground state (28 atoms, 60 k-points, further k-points of its own for the field's response, spin-polarised): 16 min on 16 vCPUs (Intel Xeon).", "phono3py and FourPhonon, phonon Boltzmann transport with three-phonon scattering and randomly sampled four-phonon processes, after a fit of force constants to given forces (28 atoms, 195 three-phonon q-points): 5.8 min on 16 vCPUs (AMD EPYC).", "Together these used 57 vCPU-hours."]}}